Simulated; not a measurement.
{"formula": "CrFeB2", "space_group": "Pmc2_1", "property": "magnetocrystalline anisotropy and orbital moments", "method": {"name": "r²SCAN with spin–orbit coupling, in the projected form, by second variation, summed by tetrahedra, without the spins' canting", "program": "dft", "known_error": "On 20 ferromagnetic metals in our tests, given their measured structures and orders, it had the measured easy direction for 16 and the anisotropy constant within a factor of two for 10, but another order can reverse its sign. r²SCAN has no unique form for spins that can tilt. On 60 random magnets with small cells, in the DFT code but with smearing, older PAW data and coarser k-meshes, the spin–orbit part in its multicollinear form, which we trust less, differed from the projected form's by a median of 21%, and had the other sign for 6."}, "notes": ["The anisotropy field is 2K/M, the magnetic hardness is √(K/μ₀M²), and the bound on the energy product is for a coercivity as large as that field.", "The anisotropy is for 0 K, and includes the dipolar energy. We haven't tested the orbital moments against measurements.", "An element's sites are numbered as they come in the structure.", "The remaining notes are on the crystal's structure and ground state.", "The crystal lies 13 meV per atom above another structure of this formula, one from Alexandria in space group Amm2.", "r²SCAN puts the magnetic metals Cr, Fe and Co too low in energy beside many of their compounds, so one that has been made can seem unstable, most of all where that element is among its competing phases.", "r²SCAN can give a metal moments that are too large, or that the real one lacks, and can choose the wrong order."], "values": {"anisotropy_constant_MJ_per_m3": 0.2, "anisotropy_energy_meV_per_magnetic_atom": 0.021, "easy_axis": "c", "hard_axis": "b", "direction_is_clear_of_the_k_point_error": true, "anisotropy_field_T": 0.41, "magnetic_hardness_parameter": 0.4, "bound_on_the_energy_product_kJ_per_m3": 273, "spin_magnetisation_T": 1.25, "orbital_moments_μB": {"spins along c": {"Cr": 0.005, "Fe": 0.039}, "spins along a": {"Cr": 0.008, "Fe": 0.036}}}, "structure": {"cell": {"a": 2.952, "b": 4.126, "c": 5.481}, "sites": [["Cr", "2a", 0, 0.1251, 0], ["Fe", "2b", 0.5, 0.3714, 0.3499], ["B", "2a", 0, 0.3652, 0.6418], ["B", "2b", 0.5, 0.1382, 0.7091]], "relaxed_in": "r²SCAN", "starting_structure": "a calculated one from the Materials Project"}, "ground_state": {"method": "r²SCAN", "program": "dft", "energy_above_hull_meV_per_atom": 13, "magnetic_order": "ferromagnetic"}, "notes_on_the_results": {"notes": ["Spin–orbit coupling is added to the collinear state by second variation. In r²SCAN the spin moments within atomic spheres are Cr 1.53, Fe 2.10, B1 −0.06, B2 −0.08 μB. The magnetic atoms are taken to be those of Cr and Fe.", "The easiest direction is c. Spins along a cost 0.0211 meV per magnetic atom more, and along b, the hardest, 0.0748. The barrier between the first two is K = 0.203 MJ/m³, to within about 0.045 from the k-points and how they are summed.", "In meV per magnetic atom, the energy along a less that along c is made of +0.0232 from spin–orbit coupling in second variation with smearing, +0.0024 from removing the smearing and −0.0044 from the dipolar fields between the atoms (without a sample's shape). Half the change in each element's spin–orbit energy is Cr +0.0108, Fe +0.0123, B +0.0001. That splits what two elements cause together equally between them, and would add up to the first part if second order were exact.", "Orbital moments are means over a site's atoms, projected on orthogonalised (Löwdin) atomic orbitals, in second variation, and positive where parallel to the atom's spin.", "The dipolar part is summed over the spin density of the run without spin–orbit coupling. It leaves out each atom's field on itself, taking an atom to be all the points that lie nearest to it. With touching spheres as the atoms, it would be −0.0045 meV per magnetic atom, in place of −0.0044.", "In its projected form, r²SCAN sees the spin density only along the direction that is being tested, so a tilt of the spins away from that direction has no exchange field. Symmetry lets the spins cant when they lie along some of these directions. The projected form leaves out the energy of that canting, which can exceed the whole anisotropy, and reverse its sign.", "The finest k-mesh has 18,900 points. The directions' energies are summed on it by tetrahedra, which have no smearing but converge more slowly with the k-mesh. The density, the spin and orbital moments and the elements' shares have a Gaussian smearing of 0.1 eV. The PAW data and the cutoff, of 561 eV, are the defaults of the DFT code."]}, "run_times": {"this_property": ["r²SCAN single point (8 atoms, 700 k-points, spin-polarised): 26 s on 4 vCPUs (Intel Xeon).", "NumPy and SciPy, dipolar sum over the spin density: 2 s on 4 vCPUs (Intel Xeon).", "r²SCAN single point with force-theorem magnetic anisotropy, continued from the converged state, 2 runs (8 atoms, 700 k-points, spin-polarised): 4.0 min (5,600-point k-mesh for the non-self-consistent bands) and 7.7 min (18,900-point k-mesh for the non-self-consistent bands) on 4 vCPUs (Intel Xeon).", "Together these used 49 vCPU-minutes."]}}